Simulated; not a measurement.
{"property": "core-level binding energies and their shifts (XPS)", "surface": "hydroxylated monoclinic HfO₂(-111), with 2.3 terminal OH and 2.3 bridging OH per nm²", "species": "What this step leaves on the surface.", "step": "First ligand exchange, on hydroxylated monoclinic HfO₂(-111), with 2.3 terminal OH and 2.3 bridging OH per nm²: Ga(NMe₂)₃ monomer binds at O–H and loses NMe₂ as HNMe₂", "equation": "O–H* + Ga(NMe₂)₃ → O–Ga(NMe₂)₂* + HNMe₂", "notation": "A star marks what is bound to the surface. NMe₂ is dimethylamido. Ga(NMe₂)₃ arrives as a monomer. Such compounds can form dimers or chains, and the energies leave out what it takes to part those.", "molecules": ["Ga(NMe₂)₃, tris(dimethylamido)gallium", "HNMe₂, dimethylamine"], "structure_from": "r²SCAN+rVV10 in our DFT code relaxed it, after a search with a learned potential. In that functional the step's energy is -2.91 eV, where a negative one is downhill. That doesn't show that the step occurs, and the product may have lower forms.", "series": ["Core levels after a step on several surfaces: Ga(NMe₂)₃ monomer binds at X–H and loses NMe₂ as HNMe₂, changing the surface", "Core levels after a step on hydroxylated monoclinic HfO₂(-111), with 2.3 terminal OH and 2.3 bridging OH per nm²: M(NMe₂)₃ binds at O–H and loses NMe₂ as HNMe₂, changing the central atom M", "Core levels after a step on hydroxylated monoclinic HfO₂(-111), with 2.3 terminal OH and 2.3 bridging OH per nm²: GaL₃ binds at O–H and loses L as HL, changing the ligand L"], "slab": "The slab was cut from the bulk crystal, with 3 trilayers, of which the lowest is held. Water was split on it, at places that were sought with the learned potential PET-MAD and ranked in r²SCAN+rVV10. Its back has the same ending, which is held too. Here its cell has 78 O, 36 Hf, 23 H, Ga, 4 C and 2 N in all, on 1.31 nm², which makes 0.76 of the added species per nm². A terminal OH can lean over to bridge two Hf at almost no change of energy, so an adsorbate can move it. On the like face of ZrO₂ every OH is bridging.", "definition": "A binding energy is the energy that takes one electron out of that atom's core shell, with the other electrons relaxed and the nuclei held, as in the main line of an X-ray photoelectron spectrum (XPS). It counts from the clean face's vacuum level, with the substrate's own lines held where they are on the clean face, as spectra are aligned in practice. A measured spectrum counts from the sample's Fermi level, and so lies several eV lower, so it's the distances between the lines here, the substrate's included, that compare with one. A shift is this line less the other, so that a positive one is a higher binding energy. Its initial-state part is the change in the depth of the shell's Kohn–Sham level without a hole, and its final-state part is the rest, which is negative where the hole is better screened. Satellites, multiplets and vibrations are left out.", "method": "Plane-wave PAW DFT in VASP 6.6.1, in r²SCAN, HSE06 and PBEsol, all on that one structure, with a cutoff of 450 eV, real-space projectors, Gaussian smearing of 0.05 eV, the Γ point, and the Coulomb kernel cut off across the vacuum. The PAW files are O, Hf_sv_GW, H, Ga_d, C and N_GW. Each energy is the difference of two self-consistent total energies, with and without the hole (ΔSCF). The hole is spherical and has no spin, and the rest of the core is frozen. The runs have no spin. The electron leaves the slab. Our own classical correction turns the thin slab, with a hole in every cell, into a thick solid with one hole. It treats the hole as a charge in a layered dielectric (after Komsa and Pasquarello, Phys. Rev. Lett. 110, 095505, 2013), whose permittivity is the slab's own answer to a field in r²SCAN. With a hole the bands' fillings are held, with few or no empty bands, so VASP's warnings of too few bands and of their order are expected. The energy is minimised until a step gains under 3 meV, or for at most 16 steps (twice, if those still gain over 30), in PBEsol from the ground state's orbitals, and then in each other functional from the last one's. That aims at the state which grows out of the ground state, though where the hole pulls an empty level down, electrons can drift into it. Charges are Bader's, from critic2, and count the hole's own. They're only a rough guide to a shift, since a hole makes its atom's basin swell, and the border between two atoms of one element moves easily. So a species' gain of Bader electrons overstates what the hole draws from the slab, most of all where its atom is bonded to the surface. A bond here is a distance within about 0.4 Å of the sum of two covalent radii.", "scale": "The calculation gives only differences, so each functional is made to match one measured line of each element, which no shift depends on: Ga 2p3/2 at 1116.4 eV from the Fermi level in gallium (as given by the X-Ray Data Booklet), with HSE06 made to match r²SCAN on GaMe3 gas instead; N 1s at 405.52 eV in NH3 gas (as given by Jana and Herbert, 2023); C 1s at 290.84 eV in CH4 gas (as given by Wang and Chong, 2025); Hf 4f7/2 at 14.2 eV from the Fermi level in hafnium (as given by the X-Ray Data Booklet), with HSE06 made to match r²SCAN on HfCl4 gas instead; O 1s at 539.9 eV in H2O gas (as given by Ozaki et al., 2016). ", "known_errors": "Our lab check was on OH, water and small molecules on oxides, half of them on TiO₂. r²SCAN missed 14 measured shifts between two lines of one element in one sample by 0.30 eV on average, or 11% of their mean size (HSE06 by 0.31 eV and PBEsol by 0.29 eV), and by 1.1 at most, and had the right sign in 14 of the 14 of 0.2 eV or more. It missed 4 distances between lines of unlike elements by 0.34 eV on average, or 0.16% (HSE06 by 0.26 eV and PBEsol by 0.53 eV), and by 0.5 at most. That met our own marks. It had no case like this one, with such a species on this sort of substrate, so these values' errors may be larger. A transition metal's own line in a compound is less sure: r²SCAN missed 6 measured shifts of Ti, Cr, Fe and Co between gases by 0.45 eV on average, or 18% (HSE06 by 0.30 eV). The scale of Ga and Hf is set in a metallic crystal, and carries over to other materials less well. On such scales r²SCAN's binding energies of gases were off from measurements by -0.1 to +0.1 eV for Sn, -1.2 to -0.3 eV for Ti, -1.1 to -0.3 eV for Cr, +0.3 to +0.4 eV for Fe and +0.2 to +0.9 eV for Co (at most 0.3%), and no other element was tested. A distance between such a line and another element's has that error too, and shifts between like compounds should be surer. On the molecules by which we chose the PAW files, r²SCAN's shifts differed on average from those of all-electron PySCF, whose whole core relaxes, by 0.04 eV for Ga (2%; 4 molecules; 0.29 eV in the final-state part alone), 0.04 eV for N (1%; 8 molecules; 0.02 eV in the final-state part alone), 0.05 eV for C (1%; 10 molecules; 0.03 eV in the final-state part alone), 0.04 eV for Hf (2%; 3 molecules; 0.25 eV in the final-state part alone) and 0.03 eV for O (2%; 8 molecules; 0.05 eV in the final-state part alone). In tests on a few insulators and semiconductors, a line moved by 0.03 eV on average and 0.16 at most with the holes twice as far apart, at the same coverage (21 holes, in PBEsol); by 0.03 eV on average and 0.10 at most with a thicker slab (9 holes, in PBEsol); by 0.01 eV on average and 0.08 at most with a finer k-mesh (15 holes, in PBEsol); by 0.03 eV on average and 0.13 at most with a cutoff of 600 eV and exact projectors (9 holes, in r²SCAN). Between our thin slabs of one compound, the distance of the substrate's own lines from each other varies by up to about 0.4 eV (0.7 in SrTiO₃). No shift of a surface species from a free molecule was checked against measurements, and such a one also has the error of the face's vacuum level. The lines are for this coverage, and include the field of the species in the other cells. In three PBEsol tests outside metals, a quarter of the coverage moved a line by 0.14 to 0.37 eV, or 14 to 27% of the species' change to the vacuum level. A line also depends on its structure: bonds 0.02 Å shorter moved one molecule's Hf 4f by 0.22 eV.", "doubts_on_the_structure": ["Each line's atom is described by its bonds in the structure that was used."], "substrate": {"about": "Its own lines are of a hole on one atom near the clean slab's middle, which is only 5 Å under its outermost atoms, moved by their initial-state shifts to the mean of that element's atoms there.", "binding_energy_eV": {"Hf 4f7/2": {"r²SCAN": 21.33, "HSE06": 21.31, "PBEsol": 20.97}, "O 1s": {"r²SCAN": 535.2, "HSE06": 535.2, "PBEsol": 535.35}}, "standard_deviation_of_those_atoms'_levels_in_r²SCAN_eV": {"Hf": 0.05, "O": 0.21}, "electronic_permittivity_in_the_slab's_middle_in_r²SCAN": 4.5, "change_of_the_vacuum_level_from_the_clean_face's_in_r²SCAN_eV": -0.61}, "lines": [{"line": "Ga 2p3/2", "atom": "Ga1", "which_is": "Ga in C4H12GaN2, bonded to 2 N, and to 2 O of the surface", "atoms_like_it_with_itself": 1, "bond_lengths_ang": {"N": [1.9, 1.93], "surface O": [1.82, 1.93]}, "height_over_the_clean_face's_outermost_heavy_atom_ang": 0.4, "binding_energy_eV": {"r²SCAN": 1122.25, "HSE06": 1122.35, "PBEsol": 1122.09}, "shifts": [{"from": "free Ga(NMe2)3's Ga bonded to 3 N", "eV": {"r²SCAN": -0.36, "HSE06": -0.36, "PBEsol": -0.39}, "initial-state_part_in_r²SCAN_eV": 0.59, "final-state_part_in_r²SCAN_eV": -0.95}], "in_r²SCAN": {"bader_charge_without_and_with_the_hole_e": [1.69, 2.01], "species'_gain_of_bader_electrons_with_the_hole": 0.32, "correction_for_the_hole's_images_already_included_eV": 2.57}}, {"line": "N 1s", "atom": "N2", "which_is": "N in C4H12GaN2, bonded to 2 C and Ga, and to Hf of the surface", "atoms_like_it_with_itself": 2, "bond_lengths_ang": {"C": [1.47, 1.48], "Ga": [1.9], "surface Hf": [2.56]}, "height_over_the_clean_face's_outermost_heavy_atom_ang": 0.7, "binding_energy_eV": {"r²SCAN": 403.57, "HSE06": 403.68, "PBEsol": 403.72}, "shifts": [{"from": "free Ga(NMe2)3's N bonded to 2 C and Ga", "eV": {"r²SCAN": 0.04, "HSE06": 0.11, "PBEsol": 0.01}, "initial-state_part_in_r²SCAN_eV": 1.26, "final-state_part_in_r²SCAN_eV": -1.22}], "in_r²SCAN": {"bader_charge_without_and_with_the_hole_e": [-1.27, -1.2], "species'_gain_of_bader_electrons_with_the_hole": 0.23, "range_of_the_like_atoms'_initial-state_shifts_from_this_one_eV": [0.0, 0.2], "correction_for_the_hole's_images_already_included_eV": 2.65}}, {"line": "C 1s", "atom": "C3", "which_is": "C in C4H12GaN2, bonded to 3 H and N", "atoms_like_it_with_itself": 4, "bond_lengths_ang": {"H": [1.09, 1.09, 1.1], "N": [1.48]}, "height_over_the_clean_face's_outermost_heavy_atom_ang": 1.2, "binding_energy_eV": {"r²SCAN": 290.5, "HSE06": 290.54, "PBEsol": 290.44}, "shifts": [{"from": "free Ga(NMe2)3's C bonded to 3 H and N", "eV": {"r²SCAN": -0.54, "HSE06": -0.52, "PBEsol": -0.59}, "initial-state_part_in_r²SCAN_eV": 0.62, "final-state_part_in_r²SCAN_eV": -1.16}], "in_r²SCAN": {"bader_charge_without_and_with_the_hole_e": [0.31, -0.8], "species'_gain_of_bader_electrons_with_the_hole": 0.16, "range_of_the_like_atoms'_initial-state_shifts_from_this_one_eV": [-0.25, 0.08], "correction_for_the_hole's_images_already_included_eV": 2.7}}, {"line": "Hf 4f7/2", "atom": "Hf4", "which_is": "surface Hf bonded to 6 O, and to N of the species", "atoms_like_it_with_itself": 2, "bond_lengths_ang": {"O": [2.04, 2.09, 2.11, 2.12, 2.17, 2.29], "species N": [2.56]}, "height_over_the_clean_face's_outermost_heavy_atom_ang": -1.8, "binding_energy_eV": {"r²SCAN": 21.42, "HSE06": 21.42, "PBEsol": 21.05}, "shifts": [{"from": "the substrate's own line", "eV": {"r²SCAN": 0.09, "HSE06": 0.11, "PBEsol": 0.08}, "initial-state_part_in_r²SCAN_eV": 0.07, "final-state_part_in_r²SCAN_eV": 0.02}], "in_r²SCAN": {"bader_charge_without_and_with_the_hole_e": [2.64, 2.76], "correction_for_the_hole's_images_already_included_eV": 2.35}}, {"line": "O 1s", "atom": "O5", "which_is": "surface O bonded to 3 Hf, and to Ga of the species", "atoms_like_it_with_itself": 1, "bond_lengths_ang": {"Hf": [2.17, 2.2, 2.3], "species Ga": [1.93]}, "height_over_the_clean_face's_outermost_heavy_atom_ang": -1.4, "binding_energy_eV": {"r²SCAN": 535.23, "HSE06": 535.24, "PBEsol": 535.36}, "shifts": [{"from": "the substrate's own line", "eV": {"r²SCAN": 0.03, "HSE06": 0.04, "PBEsol": 0.01}, "initial-state_part_in_r²SCAN_eV": -0.12, "final-state_part_in_r²SCAN_eV": 0.15}], "in_r²SCAN": {"bader_charge_without_and_with_the_hole_e": [-1.36, -0.83], "correction_for_the_hole's_images_already_included_eV": 2.41}}, {"line": "O 1s", "atom": "O6", "which_is": "surface O bonded to Hf, and to Ga of the species", "atoms_like_it_with_itself": 1, "bond_lengths_ang": {"Hf": [2.01], "species Ga": [1.82]}, "hydrogen_bonds": ["accepted from O, 1.89 Å from the H"], "height_over_the_clean_face's_outermost_heavy_atom_ang": 0.0, "binding_energy_eV": {"r²SCAN": 534.7, "HSE06": 534.68, "PBEsol": 534.86}, "shifts": [{"from": "the substrate's own line", "eV": {"r²SCAN": -0.5, "HSE06": -0.52, "PBEsol": -0.49}, "initial-state_part_in_r²SCAN_eV": -0.62, "final-state_part_in_r²SCAN_eV": 0.12}], "in_r²SCAN": {"bader_charge_without_and_with_the_hole_e": [-1.27, -0.76], "correction_for_the_hole's_images_already_included_eV": 2.48}}], "agreement_of_the_functionals": {"shifts_whose_sign_they_agree_on": 3, "shifts_whose_sign_they_disagree_on": 0, "other_shifts_within_0.1_eV_of_zero_in_one_or_more": 3, "their_mean_span": "0.05 eV, or 19% of the shifts' mean size"}, "clean_face's_top_atoms'_binding_energies_in_r²SCAN_eV": ["O bonded to H and Hf, 0.0 Å deep: 535.96", "Hf bonded to 7 O, 1.9 Å deep: 21.28", "Hf bonded to 7 O, 2.2 Å deep: 21.59", "O bonded to H and 2 Hf, 0.6 Å deep: 536.22", "O bonded to 3 Hf, 1.3 Å deep: 534.75", "O bonded to 3 Hf, 1.2 Å deep: 535.15", "Hf bonded to 6 O, 1.9 Å deep: 21.52", "O bonded to 4 Hf, 2.8 Å deep: 535.51", "O bonded to 3 Hf, 2.0 Å deep: 534.75", "O bonded to 3 Hf, 1.7 Å deep: 535.11", "O bonded to 3 Hf, 3.2 Å deep: 535.19"], "structure": {"about": "In Å, with z along the outward normal. The atoms with lines are numbered, and the rest of the species and the slab's nearest atoms follow.", "cell_ang": [[11.87, 0.0, 0.0], [-4.945, 11.033, 0.0], [0.0, 0.0, 24.0]], "atoms": ["Ga1 0.00 0.00 0.00", "N2 0.87 -1.67 0.29", "C3 -0.57 2.64 0.75", "Hf4 0.86 -2.02 -2.25", "O5 0.49 0.08 -1.87", "O6 -1.76 -0.04 -0.46", "N 0.59 1.81 0.34", "C 1.66 2.03 1.33", "H -0.30 3.69 0.74", "H -0.90 2.37 1.76", "H -1.42 2.50 0.08", "H 1.27 1.90 2.35", "H 2.48 1.35 1.17", "H 2.04 3.06 1.24", "C 2.20 -1.48 0.89", "C 0.12 -2.65 1.09", "H 2.76 -0.74 0.33", "H 2.75 -2.42 0.85", "H 2.12 -1.16 1.94", "H -0.90 -2.76 0.71", "H 0.08 -2.36 2.15", "H 0.61 -3.62 1.03", "H -2.69 -1.67 -0.69", "Hf -1.71 0.46 -2.41", "O 0.90 -2.19 -4.29", "O 1.97 -3.79 -2.37", "O -0.41 -3.59 -1.62", "O 2.88 -1.41 -2.16", "Hf 1.34 2.09 -2.00", "O 3.74 -3.93 -0.46", "H 3.63 1.99 -0.68", "O -1.22 -1.51 -3.04", "O 3.11 1.25 -1.09", "O 0.28 3.97 -1.64", "H 4.58 -4.01 0.00", "O -0.44 2.07 -3.20", "O -2.77 2.31 -2.20", "O 2.34 1.10 -3.55", "O -3.67 -0.08 -2.44", "O -3.21 -2.41 -1.07", "O 4.34 3.55 -0.42", "O -2.57 4.89 -1.07", "H -2.04 5.64 -0.69", "Hf -1.52 3.90 -2.68", "Hf 3.95 -3.23 -2.39", "H 5.16 3.51 0.08"]}, "run_times": ["the ground state of a slab in VASP, in PBEsol and then r²SCAN and then HSE06, with its answer to a field (144 atoms): 3,989 s on 16 vCPUs (AMD EPYC).", "a core hole of a slab in VASP, in PBEsol and then r²SCAN and then HSE06, 6 runs (144 atoms): 1,896 to 2,710 s each on 16 vCPUs (AMD EPYC, Intel Xeon)."]}